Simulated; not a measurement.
{"material": "amorphous Si₅₀K₃₀B₁₃Na₇ oxide", "nominal_atomic_percent": {"B": 5.46, "K": 12.61, "Na": 2.94, "O": 57.98, "Si": 21.01}, "how_its_cells_were_made": "The learned potential PET-MAD-S 1.6 cooled 6 melts of about 100 atoms (starting temperature 3600 to 4400 K) at 99 to 120 K/ps, with its pressure corrected to DFT's, to 45% of their starting temperature, and then to 300 K in a few ps. VASP, in r²SCAN+rVV10 without spin, then relaxed each glass's atoms and volume at 0 K. Springs kept the hot anions from pairing. So fast a quench leaves more disorder than a real glass has, and the composition may really crystallise or unmix.", "caution": "Some of these results are doubtful; see the notes after them.", "cell": "Number 3 of 6. One cell's values scatter about the glass's.", "atoms_in_the_cell": {"B": 6, "K": 13, "Na": 3, "O": 59, "Si": 21}, "structure": {"method": "A learned potential's quench, last relaxed in r²SCAN+rVV10 by our DFT code.", "cubic_cell_side_angstrom": 11.94, "positions_angstrom": {"B": [[7.83, 0.29, 1.81], [0.14, 9.47, 1.76], [8.38, 2.47, 0.78], [8.77, 0.73, 11.03], [5.48, 3.2, 3.05], [6.63, 6.85, 10.52]], "K": [[8.43, 2.42, 4.43], [8.25, 6.09, 7.3], [0.41, 7.33, 6.54], [1.59, 9.11, 9.44], [3.1, 1.46, 4.05], [5.33, 6.88, 5.9], [5.87, 10.71, 11.04], [1.26, 2.9, 8.27], [8.68, 4.35, 10.24], [5.57, 0.6, 5.85], [11.48, 11.73, 4.71], [4.56, 3.87, 11.34], [6.87, 5.95, 2.02]], "Na": [[9.44, 8.87, 6.39], [3.26, 5.25, 2.62], [3.24, 9.79, 4.6]], "O": [[8.97, 9.59, 8.91], [7.15, 11.04, 7.76], [1.43, 5.84, 0.06], [4.57, 11.24, 3.54], [2.86, 1.48, 6.8], [5.13, 3.87, 2.04], [5.76, 2.56, 4.09], [8.48, 11.72, 0.35], [5.07, 9.54, 8.6], [10.61, 10.33, 11.78], [3.58, 9.21, 11.72], [0.55, 3.38, 0.55], [9.0, 3.69, 1.1], [2.89, 10.95, 7.83], [4.43, 7.08, 1.0], [9.59, 9.73, 4.18], [10.51, 5.66, 8.39], [0.81, 6.68, 9.59], [11.12, 5.15, 10.89], [10.18, 0.8, 10.82], [5.75, 7.92, 10.81], [10.01, 6.77, 5.43], [1.75, 3.7, 2.97], [11.08, 5.32, 1.52], [9.45, 4.79, 3.53], [8.9, 9.45, 1.73], [1.07, 9.08, 0.81], [10.32, 7.66, 10.18], [11.06, 2.92, 2.65], [1.95, 11.36, 5.33], [2.58, 11.22, 1.19], [11.8, 11.0, 9.55], [9.87, 11.81, 7.99], [7.16, 8.46, 7.02], [1.11, 1.3, 2.18], [2.44, 4.49, 9.89], [6.57, 11.57, 1.79], [8.3, 9.2, 11.28], [3.08, 8.86, 2.39], [11.44, 9.73, 7.21], [0.17, 10.8, 2.16], [7.81, 1.74, 1.75], [0.59, 0.19, 11.78], [8.77, 11.86, 2.8], [9.01, 7.28, 3.06], [7.51, 5.84, 4.81], [6.42, 5.61, 10.9], [8.78, 0.02, 5.42], [8.29, 2.05, 11.41], [7.03, 10.36, 4.08], [5.03, 10.04, 6.3], [11.26, 8.59, 2.37], [3.02, 8.39, 7.07], [4.49, 6.96, 3.58], [0.52, 0.3, 7.39], [8.07, 0.09, 9.93], [5.65, 9.11, 2.23], [3.27, 6.95, 10.5], [7.78, 7.21, 9.76]], "Si": [[9.08, 10.18, 0.35], [1.1, 11.89, 1.34], [0.11, 4.92, 0.27], [8.53, 11.16, 8.62], [11.39, 11.12, 7.94], [8.88, 8.39, 9.99], [2.11, 0.08, 6.77], [4.48, 7.99, 2.42], [0.71, 2.9, 2.14], [10.13, 4.2, 2.22], [4.28, 7.73, 11.46], [8.99, 6.2, 4.36], [5.87, 10.62, 2.94], [2.61, 9.6, 1.04], [2.01, 5.89, 10.43], [8.5, 11.03, 4.19], [6.27, 9.68, 7.4], [11.14, 6.29, 9.67], [9.71, 8.71, 2.91], [11.27, 11.58, 10.94], [3.84, 9.67, 7.45]]}}, "density": {"method": "The volume that VASP's r²SCAN+rVV10 gave after the learned potential's quench.", "known_error": "It was 4% from the measured density (root mean square) in 45 oxide glasses and dense films.", "caution": "Some of these results are doubtful; see the notes after them.", "g_per_cm3": 2.12, "notes_on_the_results": {"caution": ["In this cell, 9.2% of the volume lies over 2.2 Å from any atom, where another cell of this glass has 3%. Such holes can put the density, the conductivity and the dielectric constants far under a dense film's."]}}, "thermal_conductivity": {"method": "Calculated by the harmonic theory of Allen and Feldman, in r²SCAN+rVV10 without spin, by our plane-wave PAW DFT code. That relaxed the cell's atoms again at its volume, to 0.003 eV/Å, and found its force constants by perturbation theory, at 500 eV and Γ. They were interpolated to 4×4×4 wavevectors, with the long-ranged forces of the Born charges. A mode's diffusivity sums its couplings to the others by the heat flux, and we gave that sum's delta function a Gaussian's standard deviation of 1.3 meV, which is four spacings of the lower half of the modes. The modes have Bose–Einstein statistics, and the structure is frozen at every temperature. Anharmonicity, the long free paths of sound waves, any electrons' heat and a film's interfaces are left out.", "known_error": "It usually reads low, and it failed its check on films. For about 55 bulk oxide glasses at room temperature, it gave a median 0.8 of the measured value, and 0.65 to 1.1 for eight in ten. About a quarter of those were measured as diffusivities, which we multiplied by our own heat capacities. For 19 oxide and nitride films the median was 0.8 too, but that range was 0.5 to 1.6, and it predicted the changes between one laboratory's films no better than assuming none. In–Zn and In–Ga–Zn oxides read 0.45 to 0.75, and no oxide of Hf or Zr could be checked. Other temperatures are nearly unchecked, and the cold values can be much lower still, as Si₃N₄'s was at 100 K.", "at_300_k_w_per_m_k": 0.513, "along_x_y_and_z_at_300_k_w_per_m_k": [0.624, 0.522, 0.393], "by_temperature_w_per_m_k": {"100 K": 0.309, "150 K": 0.391, "200 K": 0.444, "250 K": 0.483, "300 K": 0.513, "400 K": 0.555, "500 K": 0.582, "600 K": 0.601}}, "dielectric_response": {"method": "Perturbation theory in r²SCAN+rVV10 by our DFT code, on a shifted 2×2×2 mesh, with the ions' part from the harmonic modes at Γ. One soft mode can dominate that part in a cell.", "known_error": "These weren't themselves checked against measurements. In 356 oxide cells both constants were a median 2% above those of a method in VASP, whose static constant erred by about 25% against measured oxides. That one was 1.6 to 1.8 times too high for five of nine films with much La or Zr, and only 0.4 to 0.6 of the four highest measured constants, those of Nb₂O₅, SrTa₂O₆, LaLuO₃ and a bismuth borate.", "electronic_dielectric_constant": 2.1, "static_dielectric_constant": 5.33, "mean_born_charges_e": {"B": 2.06, "K": 1.15, "Na": 1.04, "O": -1.54, "Si": 2.88}}, "notes_on_the_results": {"caution": ["In this cell, as last relaxed in r²SCAN+rVV10 by our DFT code, boron has only two neighbours within 2 Å at 1 of 6 sites. The learned potential's fast quench often leaves such atoms, which a real glass needn't have. In r²SCAN+rVV10, cells with them typically have a harmonic mode at 1,800 to 2,100 cm⁻¹, which cells without them lack."]}, "run_times": ["r²SCAN+rVV10 relaxation, perturbation theory with a field and Allen–Feldman sums in our DFT code (102 atoms): 621 s on 16 vCPUs (AMD EPYC)."]}